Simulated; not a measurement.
{"formula": "BaSr3O4", "space_group": "Cmmm", "property": "point defect", "of": {"defect": "F on O's site", "site": ["O", "4h", 0.261, 0, 0.5]}, "method": {"name": "HSE06 supercell at one k-point, with the atoms held where r²SCAN left them after a search in PBEsol, and corrected for its size", "program": "VASP 6.6.1, with our DFT code for the band gap and the permittivities, and pydefect 0.10.1 for the correction"}, "notes": ["Charges from +1 to −1 were calculated, in a supercell of 48 atoms whose images lie 9.8 Å apart. There, at one mean-value k-point, away from Γ, VASP relaxed eleven defect structures with PBEsol, and then, with r²SCAN, the best at each charge that the defect held. A relaxation stops, often at its first step in the second functional, once it is predicted to gain under 4 meV more in the first or 8 meV in the second, and that gain is counted. One that runs out of steps may have up to 50 meV left. The size correction (after Kumagai and Oba) uses a static permittivity of 23 to 25 by axis. Of two sites it is on the one that is lowest at a charge of +1, by 0.14 eV in PBEsol. Its other charges were started only there, and on another site its levels may differ.", "Only the nearest neighbours are listed, so longer bonds may be left out.", "The remaining notes are on the crystal's structure and ground state.", "The gap in r²SCAN is typically 20 to 30% too narrow, by our tests."], "caution": "Some of these results are doubtful; see the notes after them.", "values": {"host_band_gap_eV": 4.17, "stable_charges": [1, 0], "transition_levels": [{"charges": "+1/0", "above_valence_band_eV": 4.16, "below_conduction_band_eV": 0.01, "kind": "shallow donor"}]}, "structure": {"cell": {"a": 7.45, "b": 10.521, "c": 3.715}, "sites": [["Ba", "2a", 0, 0, 0], ["Sr", "2b", 0.5, 0, 0], ["Sr", "4f", 0.25, 0.25, 0.5], ["O", "4h", 0.261, 0, 0.5], ["O", "4i", 0, 0.255, 0]], "relaxed_in": "r²SCAN", "starting_structure": "a calculated one from the Alexandria database"}, "ground_state": {"method": "r²SCAN", "program": "our DFT code", "energy_above_hull_meV_per_atom": 26, "magnetic_order": "none"}, "notes_on_the_results": {"notes": ["VASP then ran HSE06 on two of the defect's structures and on the perfect cell, with the atoms held. Those are the states that were stable in r²SCAN or might become so, and the hybrid hasn't tested any other charge. The valence-band top is the perfect cell's highest level, moved by r²SCAN's step from its k-point to the true top, and the gap of 4.2 eV is HSE06's by our DFT code.", "As the Fermi level rises through the gap, the defect's charge goes from +1 to 0. (+1/0) is shallow: no deeper state of its electron was found, and a hydrogen-like model with a calculated band mass of 0.52 free-electron masses binds it by roughly 0.012 eV. No negative state was found to be stable in the gap.", "Counting from the valence-band top, the study from r²SCAN's energies, in the same gap, has (+1/0) shallow, about 0.012 eV from the conduction-band bottom by a hydrogen-like model.", "At a charge of +1, it has 4 Sr at 2.62 to 2.75 Å and 2 Ba at 2.80 Å, where O had 4 Sr at 2.57 to 2.63 Å and 2 Ba at 2.69 Å.", "In HSE06 some of the charge is in a band at a charge of 0, so that state is left out.", "At a charge of −1 the extra electrons spread widely from each of the search's usual starting structures that settled in PBEsol, whose conduction band lies too low. So four distorted starting structures were relaxed again at a k-point where that band lies 0.64 eV higher. None gave a settled structure with those electrons localised in the gap. A DX centre isn't ruled out.", "These further numbers aren't settled. A state at a charge of 0 isn't counted, since some of the charge is in a band. If it is counted, then by HSE06's own states, at +1 and 0, (+1/0) lies 0.08 eV inside the conduction band. The energy of so spread an electron depends on the cell. At its one k-point, the perfect crystal's lowest empty level lies 0.37 eV above the conduction-band bottom, and the electron gains up to 0.15 eV by exchange with itself.", "A shallow level's depth isn't the hybrid's own, since the model takes its mass and permittivity from the study in r²SCAN. HSE06 often makes so wide a gap too narrow, by a few tenths of an eV or, in the widest, by over 2 eV, so levels may lie further from one edge or both than is given, and one just inside the true gap may be missed.", "The remaining notes are on the crystal's structure and ground state.", "Learned potentials relaxed some other structures of this formula and put them higher, and DFT didn't calculate them, so one may still be lower."], "on_the_method": {"known_error": "Twenty donors' levels were 0.13 eV from measured ones on average, but the eight deeper than 0.1 eV were 0.3 off and the worst 1.2."}}, "run_times": {"this_property": ["Our DFT code, r²SCAN single point (8 atoms, 54 k-points): 6 s on 4 vCPUs (AMD EPYC).", "Our DFT code, HSE06 single point with band energies (8 atoms, 45 k-points, bands at 3 k-points): 23 s on 16 vCPUs (AMD EPYC).", "Our DFT code, r²SCAN single point with band energies (8 atoms, 128 k-points, bands at 4 k-points): 5 s on 4 vCPUs (AMD EPYC).", "Our DFT code, r²SCAN DFPT Γ-point phonons, permittivity and Born charges with their ground state (8 atoms, 54 k-points, further k-points of its own for the field's response): 15 s on 16 vCPUs (AMD EPYC).", "pydefect, finite-size charge corrections, 11 runs: 2 to 3 s each on 4 vCPUs (AMD EPYC), summing to 23 s.", "Its runs, timed or not, include those on the perfect crystal, and the semilocal search for the defect's structures."]}}